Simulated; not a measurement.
{"formula": "C14H10N4O4", "space_group": "P-1", "property": "effective masses", "method": {"name": "r²SCAN+rVV10 without spin–orbit coupling or phonons, as the bare bands' conductivity masses, averaged over each edge's carriers at 300 K", "program": "The DFT code and BoltzTraP2 26.3.1"}, "notes": ["A carrier's mass is the harmonic mean over directions.", "The distance to the next band is the least at one k-point, among the states within 0.1 eV of the edge.", "A density-of-states mass gives the effective density of states at 300 K, and can lie under the conductivity mass where a band isn't parabolic.", "Values are capped at 50 mₑ. A heavier mass is only rough, and the interpolation's noise can make it far too light.", "Coordinates of k are in the reciprocal axes of the conventional cell.", "The remaining notes are on the crystal's structure and ground state.", "In a crystal of molecules, the gap in r²SCAN+rVV10 was typically 35 to 45% narrower than by G₀W₀ in our tests."], "structure": {"cell": {"a": 3.592, "b": 7.503, "c": 12.216, "alpha": 78.19, "beta": 83.83, "gamma": 82.75}, "sites": [["C", "2i", 0.0244, 0.0262, 0.3231], ["C", "2i", 0.0247, 0.2529, 0.7866], ["C", "2i", 0.1179, 0.7079, 0.3184], ["C", "2i", 0.1336, 0.0711, 0.8318], ["C", "2i", 0.1419, 0.8495, 0.3753], ["C", "2i", 0.2497, 0.5243, 0.3666], ["C", "2i", 0.4566, 0.5987, 0.9671], ["H", "2i", 0.0412, 0.142, 0.3621], ["H", "2i", 0.055, 0.3592, 0.8318], ["H", "2i", 0.2475, 0.0322, 0.913], ["H", "2i", 0.2556, 0.8209, 0.4563], ["H", "2i", 0.2291, 0.7399, 0.8349], ["O", "2i", 0.3008, 0.6021, 0.8746], ["O", "2i", 0.4704, 0.269, 0.9994], ["N", "2i", 0.1088, 0.9354, 0.7782], ["N", "2i", 0.3655, 0.3765, 0.405]], "relaxed_in": "r²SCAN+rVV10", "starting_structure": "a measured one from the Crystallography Open Database"}, "values": {"electron_mass_mₑ": 6.1, "electron_masses_by_direction_mₑ": {"at 6° from the normal to the bc plane": 3.0, "at 6° from b": 7.1, "at 5° from the normal to the ab plane": 38}, "electron_density_of_states_mass_mₑ": 4.6, "effective_density_of_conduction_states_at_300_K_per_cm3": 2.5e+20, "conduction_bottom_at": "zone-boundary point k = (0.5, 0.5, 0)", "distance_to_the_next_conduction_band_eV": 0.06, "hole_mass_mₑ": 36, "hole_masses_by_direction_mₑ": {"along b": 12, "at 5° from the normal to the bc plane": "over 50", "normal to the ab plane": "over 50"}, "hole_density_of_states_mass_mₑ": 23, "effective_density_of_valence_states_at_300_K_per_cm3": 2.7e+21, "valence_top_at": "zone-boundary point k = (0.5, 0.5, 0.5)", "distance_to_the_next_valence_band_eV": 0.82}, "ground_state": {"method": "r²SCAN+rVV10", "program": "dft", "energy_above_hull_meV_per_atom": 279, "magnetic_order": "none"}, "notes_on_the_results": {"notes": ["The valence band comes within 0.02 eV of its top at the zone-boundary point k = (0.5, 0.5, 0) too.", "Holes, whose edge lies at the zone-boundary point k = (0.5, 0.5, 0.5): 12.4 mₑ along b, 490 at 5° from the normal to the bc plane and 11000 normal to the ab plane, with a harmonic mean of 36.2. Their band comes within 0.02 eV of that edge at the zone-boundary point k = (0.5, 0.5, 0), where the gap counts as direct. Their density-of-states mass, with all bands and valleys, is 22.5 mₑ. At the edge's own wavevector, the next band lies 0.99 eV lower. Among the states within 0.1 eV of the edge, that vertical distance falls to about 0.82 eV.", "The remaining notes are on the crystal's structure and ground state.", "Its volume ends 5% smaller than in the measured structure from which it began. The calculation leaves out thermal and zero-point expansion."], "on_the_method": {"known_error": "We have no test on crystals of molecules or on bands as narrow as its electrons' and holes', whose masses depend strongly on the functional, and whose real carriers often hop as small polarons."}}, "run_times": {"this_property": ["r²SCAN+rVV10 single point with band energies, 5 runs (32 atoms, 32 k-points): from 7 s (bands at 1 k-point) to 25 s (bands at 320 k-points) on 16 vCPUs (AMD EPYC), summing to 78 s.", "BoltzTraP2, band interpolation and Boltzmann transport (32 atoms, 3 bands, 279 irreducible k-points): 3 s on 4 vCPUs (AMD EPYC).", "Together these used 21 vCPU-minutes."]}}